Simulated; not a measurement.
{"formula": "Ru2ZrSn", "space_group": "Fm-3m", "property": "band gap", "method": {"name": "HSE06, without phonons or spin–orbit coupling, but for the values that name the coupling", "program": "dft"}, "notes": ["The change that spin–orbit coupling makes to the gap is from HSE06 made self-consistent with it."], "caution": "The crystal's structure or ground state is in some doubt; see the notes after the results.", "values": {"band_gap_eV": 0.48, "gap_type": "indirect", "valence_top_at": "Γ", "conduction_bottom_at": "X", "least_direct_gap_eV": 0.54, "least_direct_gap_at": "Γ", "band_gap_with_spin_orbit_eV": 0.47, "least_direct_gap_with_spin_orbit_eV": 0.51}, "structure": {"cell": {"a": 6.434}, "sites": [["Ru", "8c", 0.25, 0.25, 0.25], ["Zr", "4a", 0, 0, 0], ["Sn", "4b", 0.5, 0.5, 0.5]], "relaxed_in": "r²SCAN", "starting_structure": "a calculated one from the Open Quantum Materials Database"}, "ground_state": {"method": "r²SCAN", "program": "dft", "energy_above_hull_meV_per_atom": 0, "band_gap_eV": 0.0, "band_gap_with_spin_orbit_eV": 0.0, "magnetic_order": "none"}, "notes_on_the_results": {"notes": ["The remaining notes are on the crystal's structure and ground state.", "The ground state's bands, in r²SCAN, touch or overlap only slightly, and that functional can close a real gap.", "Spin–orbit coupling takes the ground state's density of states at the Fermi level from 0.02 to 0.07 per eV per atom."], "on_the_method": {"known_error": "In our tests on 13 compounds of Ru, Rh or Os without moments, to which it gave under 2.3 eV, HSE06's gap was always wider than the measured one, by 0.35 eV on average."}}, "run_times": {"this_property": ["HSE06 single point (4 atoms, 6×6×6 k-mesh): 9 s on 16 vCPUs (AMD EPYC).", "HSE06 single point with band energies (4 atoms, 6×6×6 k-mesh, bands at 2 k-points): 9 s on 16 vCPUs (AMD EPYC).", "HSE06+SOC single point (4 atoms, 6×6×6 k-mesh): 31 s on 16 vCPUs (AMD EPYC).", "HSE06+SOC single point with band energies (4 atoms, 6×6×6 k-mesh, bands at 2 k-points): 2.4 min on 16 vCPUs (AMD EPYC).", "Together these used 51 vCPU-minutes."]}}